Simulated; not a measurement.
{"formula": "Ti2CrB2", "space_group": "P4/mbm", "property": "magnetic ground state among collinear orders", "method": {"name": "r²SCAN", "program": "dft", "known_error": "On metals of V to Ni other than oxides and halides in our tests, it told rightly whether a magnet has a net moment or is an antiferromagnet in 82 of 96, made strong magnets' net moments 14% too large on average, and gave moments to 13 of 22 that have no magnetic order. Its competing phases and elements may have used any of our builds. Put on one zero, their energies agreed within 0.13 meV per atom in nine of ten, but about one magnetic run in fifty ended in another state."}, "notes": ["The moments are spins alone, and a site's is that within a sphere whose radius is about 0.4 of its atom's shortest bond.", "r²SCAN puts the magnetic metals Cr, Fe and Co too low in energy beside many of their compounds, so one that has been made can seem unstable, most of all where that element is among its competing phases.", "Plain r²SCAN's moments in the antiferromagnetic metals that we tested were about right where the measured ones are large, but 1 to 2 μB too high where those are about 2 μB or less. Plain r²SCAN also gives moments, small or large, to many metals that have no magnetic order."], "caution": "Some of these results are doubtful; see the notes after them.", "structure": {"cell": {"a": 5.84, "c": 3.152}, "sites": [["Ti", "4g", 0.181, 0.681, 0], ["Cr", "2b", 0, 0, 0.5], ["B", "4h", 0.3909, 0.8909, 0.5]], "relaxed_in": "r²SCAN", "starting_structure": "a calculated one, made by putting other elements into a structure from the Materials Project or the Crystallography Open Database and relaxing it with the learned potential PET-OMat"}, "values": {"magnetic_order": "antiferromagnetic", "kind_of_order_is_decided_in_this_method": true, "net_moment_μB_per_formula_unit": 0.0, "site_moments_μB": {"Cr": [1.46, -1.46]}, "list_of_orders": [{"order": "the ground state's order (spins opposed in all of the Cr–Cr pairs at 3.14 Å, all at 4.13 Å and none at 5.84 Å)", "energy_meV_per_magnetic_atom": -58}, {"order": "spins opposed in all of the Cr–Cr pairs at 3.14 Å, half at 4.13 Å and all at 5.84 Å", "energy_meV_per_magnetic_atom": -22}, {"order": "spins opposed in none of the Cr–Cr pairs at 3.14 Å, half at 4.13 Å and all at 5.84 Å", "energy_meV_per_magnetic_atom": -9.3}, {"order": "spins opposed in all of the Cr–Cr pairs at 3.14 Å, half at 4.13 Å and half at 5.84 Å", "energy_meV_per_magnetic_atom": -8.0}, {"order": "parallel spins", "energy_meV_per_magnetic_atom": 0}]}, "ground_state": {"method": "r²SCAN", "program": "dft", "energy_above_hull_meV_per_atom": 42}, "notes_on_the_results": {"notes": ["By their coarse meshes of k-points, the list's energies can be several meV off.", "Spins are opposed in all of the Cr–Cr pairs at 3.15 Å and in all at 4.13 Å.", "This is the lowest state found from 14 collinear starts. The list's distances and energies, per Cr, are from rougher runs with fewer k-points, on the structure relaxed from parallel spins. With the two compared states relaxed and with the full k-points, this state lies 63 meV per Cr below parallel spins. The list leaves out further states, from −1.4 up."]}}